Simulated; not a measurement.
{"formula": "Na2Sc2TeS6", "space_group": "C2/m", "property": "Bader charges", "method": {"name": "r²SCAN, with Bader's analysis of the density", "program": "our DFT code", "known_error": "In our tests on over 100 crystals, our DFT code's and VASP's mean charges of an element differed by 0.01 e in the median, and by about 0.3 e at most, in perchlorates, where our DFT code's match a calculation with all the electrons."}, "notes": ["A Bader charge is not an oxidation state: in a salt it's usually smaller, and in an alloy it also counts how the atoms share the space.", "Our own script averages the atoms' charges, and gives any maximum of the density on a bond between two like atoms of a non-metal or metalloid to those atoms.", "The values leave out spin–orbit coupling.", "The remaining notes are on the crystal's structure and ground state.", "The gap in r²SCAN is typically 20 to 30% too narrow, by our tests.", "With spin–orbit coupling a gap in r²SCAN is usually too narrow, so it needn't be nearer the real one than the gap without."], "values": {"mean_charges_e": {"Na": 0.87, "Sc": 1.88, "Te": 1.34, "S": -1.14}, "mean_basin_volumes_Å3": {"Na": 9.5, "Sc": 10.2, "Te": 18.8, "S": 31.5}}, "structure": {"cell": {"a": 6.542, "b": 11.354, "c": 7.017, "beta": 107.53}, "sites": [["Na", "4g", 0, 0.1636, 0], ["Sc", "4h", 0, 0.3334, 0.5], ["Te", "2c", 0, 0, 0.5], ["S", "4i", 0.268, 0, 0.2832], ["S", "8j", 0.2373, 0.17, 0.7147]], "relaxed_in": "r²SCAN", "starting_structure": "a calculated one from the Alexandria database"}, "ground_state": {"method": "r²SCAN", "program": "our DFT code", "energy_above_hull_meV_per_atom": 34, "magnetic_order": "none"}, "run_times": {"this_property": ["Our DFT code, r²SCAN single point with Bader charges (11 atoms, 160 k-points): 33 s on 4 vCPUs (Intel Xeon)."]}}